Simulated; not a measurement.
{"formula": "Co3Te8", "space_group": "R-3", "property": "electric field gradients and quadrupole couplings", "method": {"name": "r²SCAN", "program": "dft", "known_error": "In our tests on 74 crystals, none a known magnet or with a U, 83 quadrupole couplings lay typically 10% from the measured ones, but small ones can be far off, and in four salts with nearly degenerate d orbitals Fe's Mössbauer splittings were mostly 1.6 to 3 times too large."}, "notes": ["The gradients are for atoms at rest. Vzz is the tensor's principal value of largest size. A coupling is the size of eQVzz/h, for the isotope's tabulated quadrupole moment Q (Stone, IAEA, INDC(NDS)-0833, 2021). A site's number counts its element's sites in the structure's order.", "Spin–orbit coupling is left out, which can move the gradients at and beside Te. In our tests it moved some heavy elements' by next to nothing, and Bi's in Bi₂Se₃ by over half.", "The gradients are those of the magnetic state, whose order, uneven filling of the orbitals or slight distortion can give a site a gradient or an asymmetry that the structure's symmetry forbids. Where it makes a site's atoms differ, the largest is given. An NQR line leaves out the hyperfine field of that order, which would split it.", "The remaining notes are on the crystal's structure and ground state.", "r²SCAN can give a metal moments that are too large, or that the real one lacks, and can choose the wrong order."], "caution": "Some of these results are doubtful; see the notes after them.", "structure": {"cell": {"a": 9.087, "c": 10.841}, "sites": [["Co", "9d", 0.5, 0, 0.5], ["Te", "6c", 0, 0, 0.1329], ["Te", "18f", 0.0041, 0.2599, 0.6255]], "relaxed_in": "r²SCAN", "starting_structure": "a calculated one, made by putting other elements into a structure from the Materials Project or the Crystallography Open Database and relaxing it with the learned potential PET-OMat"}, "values": {"sites": {"Co": {"Vzz_1e21_V_per_m2": 3.51, "asymmetry": 0.92, "Vzz_axis": "at 72° to its shortest bond (to Te)", "isotope": "59Co", "quadrupole_coupling_size_MHz": 35.6, "highest_NQR_line_MHz": 6.93}, "Te1": {"Vzz_1e21_V_per_m2": 30.5, "asymmetry": 0.0}, "Te2": {"Vzz_1e21_V_per_m2": 39.8, "asymmetry": 0.74}}}, "ground_state": {"method": "r²SCAN", "program": "dft", "energy_above_hull_meV_per_atom": 39, "magnetic_order": "ferromagnetic", "kind_of_order_is_decided_in_this_method": false}, "notes_on_the_results": {"notes": ["By Löwdin's projections, Co's d orbitals hold 7.96 electrons, and dxy + dx²−y² − (dxz + dyz)/2 − dz² is +0.07, with z along the axis of Vzz. These counts move charge from anions to cations, so they compare only between sites with like neighbours, and to about 0.03 electron. A positive imbalance makes Vzz more positive, but uneven p orbitals, which aren't counted, often outweigh it.", "At Te1 and Te2, a coarser mesh of k-points may change the gradient by up to a quarter, or by 0.04 × 10²¹ V/m² where it is small.", "Where the asymmetry is near 1, Vzz's sign and axis say little.", "The remaining notes are on the crystal's structure and ground state.", "The magnetic order is undecided, since the lowest states are too close to rank with confidence."]}, "run_times": {"this_property": ["r²SCAN single point with electric field gradients, 2 runs (11 atoms, spin-polarised): 56 s (432 k-points) and 79 s (686 k-points) on 16 vCPUs (AMD EPYC).", "r²SCAN single point (11 atoms, 432 k-points, spin-polarised): 82 s on 16 vCPUs (AMD EPYC).", "Together these used 58 vCPU-minutes."]}}